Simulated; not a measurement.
{"formula": "Y2Rh5InAl2", "space_group": "P4/mbm", "property": "plasma frequency and Fermi velocity", "method": {"name": "r²SCAN", "program": "The DFT code and BoltzTraP2 26.3.1", "known_error": "In our tests on 28 metals, its plasma frequencies missed the measured ones by 13% in the median and were mostly too high, most of all in the magnets Fe and FeSn, at 1.7 and 2.6 times the measured."}, "notes": ["BoltzTraP2 interpolated the bands from 2835 irreducible k-points. The sums over the Fermi surface are at 300 K, without spin–orbit coupling. The plasma frequency is Drude's, unscreened. All electrons are taken to have one mean free path λ, which isn't calculated. Correlations that make electrons heavier are left out."], "values": {"plasma_frequency_eV": 3.56, "rms_fermi_velocity_1e5_m_per_s": 4.51, "resistivity_times_mean_free_path_1e-16_ohm_m2": 18.4, "lowest_plasma_frequency_eV": 2.48, "highest_plasma_frequency_eV": 5.07, "resistivity_times_mean_free_path_along_best_axis_1e-16_ohm_m2": 9.79, "resistivity_times_mean_free_path_along_worst_axis_1e-16_ohm_m2": 32.9}, "structure": {"cell": {"a": 9.924, "c": 3.458}, "sites": [["Y", "4g", 0.1756, 0.6756, 0], ["Rh", "2c", 0, 0.5, 0.5], ["Rh", "8j", 0.0682, 0.2105, 0.5], ["In", "2a", 0, 0, 0], ["Al", "4g", 0.3776, 0.8776, 0]], "relaxed_in": "r²SCAN", "starting_structure": "a calculated one from the Alexandria database"}, "ground_state": {"method": "r²SCAN", "program": "dft", "energy_above_hull_meV_per_atom": 75, "magnetic_order": "none"}, "notes_on_the_results": {"notes": ["The plasma frequency is 2.48 eV in the ab plane and 5.07 along c, with a root mean square of 3.56. On their own k-mesh, these sums have 0.41 states per eV and atom at the Fermi level.", "The resistivity times λ is 32.9 × 10⁻¹⁶ Ω m² in the ab plane and 9.79 along c, with a harmonic mean of 18.4."]}, "run_times": {"this_property": ["r²SCAN single point with band energies, 16 runs (20 atoms, 126 k-points): from 15 s (bands at 36 k-points) to 2.4 min (bands at 320 k-points) on 16 vCPUs, summing to 13 min.", "BoltzTraP2, band interpolation and Boltzmann transport, 6 runs (20 atoms): from 3 s (9 bands, 36 irreducible k-points) to 81 s (11 bands, 2,835 irreducible k-points) on 4 vCPUs (AMD EPYC), summing to 1.8 min.", "Together these used 3.5 vCPU-hours."]}}